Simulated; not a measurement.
{"formula": "CdInSbTe", "space_group": "R3m", "property": "effective masses", "method": {"name": "r²SCAN+rVV10 without spin–orbit coupling or phonons, as the bare bands' conductivity masses, averaged over each edge's carriers at 300 K", "program": "The DFT code and BoltzTraP2 26.3.1", "known_error": "In our tests against HSE06 with spin–orbit coupling, r²SCAN's mean masses were 8% off for the electrons of 12 semiconductors and 13% off for the holes of nine, which were mostly too light."}, "notes": ["A carrier's mass is the harmonic mean over directions.", "The distance to the next band is the least at one k-point, among the states within 0.1 eV of the edge.", "Spin–orbit coupling on its heavy atoms can change the masses markedly.", "Spin–orbit coupling splits a degenerate valence top, and can make the holes' density-of-states mass lighter.", "The remaining notes are on the crystal's structure and ground state.", "The ground state's two gaps alone don't show whether spin–orbit coupling has inverted the bands.", "Without spin–orbit coupling, a narrow gap in r²SCAN+rVV10 of a compound of Sb, Te, Hg or Tl can be too wide as well as too narrow.", "With spin–orbit coupling a gap in r²SCAN+rVV10 is usually too narrow, unless the bands are inverted, so it needn't be nearer the real one than the gap without."], "structure": {"cell": {"a": 4.605, "c": 22.667}, "sites": [["Cd", "3a", 0, 0, 0], ["In", "3a", 0, 0, 0.4961], ["Sb", "3a", 0, 0, 0.123], ["Te", "3a", 0, 0, 0.6218]], "relaxed_in": "r²SCAN+rVV10", "starting_structure": "a calculated one, made by putting other elements into a structure from the Materials Project or the Crystallography Open Database and relaxing it with the learned potential PET-OMat"}, "values": {"electron_mass_mₑ": 0.048, "electron_masses_by_direction_mₑ": {"in the ab plane": 0.043, "along c": 0.065}, "electron_density_of_states_mass_mₑ": 0.044, "effective_density_of_conduction_states_at_300_K_per_cm3": 2.3e+17, "conduction_bottom_at": "Γ", "distance_to_the_next_conduction_band_eV": 0.86, "hole_mass_mₑ": 0.37, "hole_masses_by_direction_mₑ": {"in the ab plane": 0.28, "along c": 1.2}, "hole_density_of_states_mass_mₑ": 0.87, "effective_density_of_valence_states_at_300_K_per_cm3": 2e+19, "valence_top_at": "Γ", "distance_to_the_next_valence_band_eV": 0.0}, "ground_state": {"method": "r²SCAN+rVV10", "program": "dft", "energy_above_hull_meV_per_atom": 17, "magnetic_order": "none"}, "notes_on_the_results": {"notes": ["Two bands meet at the valence top."]}, "run_times": {"this_property": ["r²SCAN+rVV10 single point with band energies, 5 runs (4 atoms, 196 k-points): from 10 s (bands at 1 k-point) to 29 s (bands at 252 k-points) on 4 vCPUs (AMD EPYC), summing to 90 s.", "r²SCAN+rVV10 single point with band energies, 2 runs (4 atoms, 196 k-points, bands at 320 k-points): 12 to 13 s each on 16 vCPUs (AMD EPYC).", "BoltzTraP2, band interpolation and Boltzmann transport (4 atoms, 4 bands, 643 irreducible k-points): 28 s on 4 vCPUs (Intel Xeon).", "Together these used 15 vCPU-minutes."]}}